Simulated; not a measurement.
{"material": "amorphous SiO₂/largely crystalline HfO₂ with an oxide layer of 50% Nd and 50% Sc, at 3.6×10¹⁴ cations/cm²", "family": "thinner and thicker dipole layers between amorphous silica and largely crystalline hafnia", "design": {"dopant": "Sc", "codopant": "Nd", "share": 50, "cations": 4}, "added_cations_1e14_per_cm2": {"Nd": 1.81, "Sc": 1.81}, "method": "Learned potentials made this structure. NEP89 quenched the two films, and PET-MAD relaxed them, and then, with every mass set to 25 u, melted the middle of the stack at 5000 K, held it at 3200 K for 4.5 ps, cooled it to 1400 K in 9 ps and then to 100 K, and relaxed it. r²SCAN in our DFT code at 500 eV (PAW, Γ point, dipole correction) then relaxed it for up to 12 steps, towards 0.12 eV/Å. Atoms tagged 0 stayed where the potentials put them, and those tagged 2 moved as one body. The undoped stacks' and crystalline oxides' values were calculated beforehand in our DFT code, with the same PAW files. A threshold shift is the vacuum step of a blank, which is the same stack with a layer of HfO₂, less this stack's. The learned potential is poor for open 4f shells, so it melted La in place of Nd, and only the DFT relaxation tells the two apart. There Nd is trivalent, with its 4f electrons held in the core, so their levels are left out of the gap. The blank's layer has as many cations as this one. What HSE06 adds to the blank is taken from a blank with eight. No cell was tested for whether bonds still join the silica to the hafnia.", "check_against_measurements": "At this dose the method failed its check. With La, Al and Y, mean shifts from the blank were 0.165 V off, where predicting no shift gives 0.166, though the three came out in the measured order. From the stack with no layer, which wasn't the check's zero, they were 0.05 V off. The measured values were interpolated or scaled from other doses, and the other elements and quantities are unchecked at this one. No measured shift was compared for Nd. Measured with Sc alone, in other stacks: −0.05 V for a whole film of its oxide, with fixed charge taken out (Adachi et al., ECS Transactions 11(4), 157, 2007).", "limits": "There is no silicon channel, gate metal or fixed charge, and the layer was put at the interface by hand. The potentials have no explicit long-range electrostatics. PET-MAD's energies favour large dipoles more than r²SCAN's do, so it probably exaggerates differences between layers. The slab's free faces can set its gap. The melt's height is fixed by an assumed volume for each oxide, which the added thickness mostly repeats.", "note": "This is one small glass. Its step scatters from glass to glass by 0.6 to 1.2 V, depending on the layer, so only the mean of many is a prediction. A state's shares are as our DFT code divides it among the atoms, and another division would give other shares.", "caution": "Some of these results are doubtful; see the notes after them.", "zero_of_the_shifts": "The blank only adds HfO₂ to HfO₂, which should shift nothing, yet its vacuum step lies 0.21 ± 0.05 V from that of the stack with no layer, for an unknown cause. So the zero of these shifts is unsure by about that much, and those from the blank were mostly more negative than the measured ones.", "threshold_shift_of_all_cells_V": {"mean": -0.239, "standard_error": 0.07, "cells": 127, "mean_from_the_stack_with_no_layer": -0.028}, "r2SCAN": {"vacuum_step_hafnia_less_silica_eV": -0.849, "slab_gap_eV": 3.812, "highest_filled_state_shares": {"O": 0.94, "Si": 0.02, "Hf": 0.03, "Sc": 0.0, "Nd": 0.0}, "lowest_empty_state_shares": {"O": 0.41, "Si": 0.0, "Hf": 0.47, "Sc": 0.11, "Nd": 0.0}, "threshold_shift_V": -0.562, "largest_force_left_eV_per_angstrom": 1.412, "dopants": {"Nd": {"effective_coordination_number": 5.04, "oxygen_bond_angstrom": 2.419, "share_of_its_oxygens_on_Si": 0.42, "share_of_its_oxygens_on_Hf": 0.83}, "Sc": {"effective_coordination_number": 4.78, "oxygen_bond_angstrom": 2.048, "share_of_its_oxygens_on_Si": 0.0, "share_of_its_oxygens_on_Hf": 1.0}}, "Si_O_Si_bridges": 41, "oxygens_on_one_Si": 14, "O_O_bonds": 0}, "structure_from_the_learned_potentials": {"cell_angstrom": [10.5, 10.5, 28.0], "elements": "O Si O Si O O Si Si O Si O Si O O O O Si O O O O Si Si O O O Si O O O O O Si O O O O Si O O O O Si O O Si Si Si O O O Si O O Si O O O O O O Si Si O O O O O Si Si Si Si O Hf O O Hf O O O Hf Hf O O O Hf O Hf O Hf O O Hf O O O O Hf O O O O O Hf Hf O O Hf Hf O O Hf Hf O Hf O O Hf O O O O O O O O Hf O Hf O Hf O O O O O O Hf O O O Hf Hf Hf O O Sc O Nd Nd Sc O O O", "tags": "0011100001111100010101111001100101010111011010111111001101100000000000111122222221121211112122221211111121212222222221211112222111221212111121111111111111", "positions_angstrom": [[10.264, 2.8, 5.478], [2.263, 7.018, 7.022], [5.307, 2.769, 15.581], [9.104, 1.003, 13.713], [4.177, 7.994, 10.754], [3.798, 2.827, 8.267], [10.419, 5.594, 7.517], [8.931, 3.667, 5.986], [3.517, 6.931, 6.019], [5.535, 8.468, 14.734], [5.184, 1.56, 10.092], [3.941, 2.602, 9.869], [7.775, 4.879, 12.183], [5.99, 9.719, 10.95], [2.628, 7.058, 8.602], [5.298, 7.05, 7.843], [6.586, 6.3, 8.435], [10.058, 5.461, 13.973], [7.691, 7.498, 8.5], [8.834, 6.532, 10.634], [1.378, 5.684, 6.839], [1.815, 2.52, 12.034], [5.422, 8.437, 11.706], [9.144, 2.617, 9.982], [10.453, 0.415, 10.72], [4.754, 1.205, 6.326], [3.985, 2.627, 6.662], [7.76, 0.573, 9.904], [1.869, 1.261, 13.035], [5.816, 10.239, 8.296], [1.142, 0.468, 6.108], [5.053, 8.924, 13.222], [9.658, 3.0, 8.548], [0.905, 0.407, 16.073], [2.437, 2.69, 6.114], [2.552, 2.111, 10.588], [10.167, 6.987, 8.294], [7.373, 6.058, 11.198], [4.298, 4.021, 10.557], [9.937, 10.181, 13.568], [7.506, 3.908, 5.2], [1.581, 8.521, 10.643], [6.162, 0.3, 9.78], [3.308, 9.922, 7.418], [0.35, 3.243, 11.907], [5.055, 7.336, 6.256], [0.478, 9.561, 9.954], [9.056, 7.459, 9.34], [6.447, 5.683, 9.919], [8.631, 1.63, 12.248], [9.526, 8.875, 9.862], [3.618, 4.81, 11.814], [1.452, 8.335, 6.514], [1.031, 9.946, 8.514], [2.76, 7.377, 10.23], [6.426, 0.836, 17.003], [5.306, 8.948, 6.032], [4.722, 5.185, 12.918], [5.684, 6.852, 14.663], [5.923, 6.235, 5.39], [10.247, 4.506, 8.7], [1.723, 9.815, 7.093], [6.281, 4.722, 5.961], [6.855, 5.044, 7.451], [4.933, 3.802, 6.033], [8.547, 2.899, 7.369], [9.44, 5.187, 6.296], [0.447, 2.175, 7.963], [0.943, 2.064, 6.393], [4.836, 10.209, 6.99], [4.11, 3.098, 16.674], [9.007, 1.196, 10.719], [4.423, 9.018, 15.756], [9.386, 6.196, 18.55], [0.556, 6.36, 22.736], [0.551, 8.802, 22.798], [9.306, 2.414, 22.375], [2.302, 6.409, 20.778], [4.052, 6.359, 22.735], [2.303, 1.162, 20.794], [2.302, 7.655, 22.367], [5.372, 4.846, 14.801], [2.691, 6.016, 11.134], [9.302, 9.134, 20.985], [7.016, 8.858, 15.355], [5.805, 2.414, 22.376], [7.467, 10.452, 19.187], [5.894, 1.586, 18.811], [6.614, 7.328, 11.902], [9.2, 1.406, 18.666], [5.8, 6.413, 20.777], [3.751, 4.556, 16.049], [0.555, 4.996, 21.26], [2.303, 3.88, 20.978], [7.554, 8.802, 22.8], [0.554, 3.558, 22.794], [8.951, 8.109, 17.97], [9.303, 7.658, 22.368], [0.461, 10.298, 19.108], [6.349, 5.424, 16.613], [0.404, 5.011, 19.179], [3.826, 6.239, 18.233], [4.108, 0.357, 19.1], [0.549, 2.465, 16.266], [4.053, 10.248, 21.276], [2.479, 7.224, 15.265], [9.306, 6.41, 20.781], [9.366, 3.936, 12.997], [7.554, 10.25, 21.278], [5.805, 3.884, 20.981], [7.554, 1.116, 22.753], [2.304, 2.412, 22.376], [0.553, 10.248, 21.277], [9.307, 3.88, 20.976], [7.557, 4.996, 21.257], [0.557, 1.115, 22.752], [4.051, 8.8, 22.796], [0.136, 9.138, 17.194], [4.054, 1.114, 22.751], [4.764, 3.194, 18.177], [2.843, 2.077, 16.84], [1.191, 4.364, 16.401], [9.1, 2.592, 16.854], [5.804, 9.138, 20.988], [7.557, 3.559, 22.791], [5.804, 1.166, 20.794], [5.802, 7.656, 22.367], [9.086, 10.487, 17.158], [7.31, 9.467, 17.368], [2.271, 9.384, 17.558], [4.053, 4.996, 21.259], [2.302, 9.134, 20.985], [7.631, 5.434, 19.119], [9.304, 1.161, 20.795], [6.014, 8.01, 17.943], [7.552, 6.361, 22.731], [10.393, 8.158, 15.464], [2.237, 0.735, 18.47], [0.655, 2.172, 18.287], [2.687, 3.766, 12.63], [4.053, 3.557, 22.792], [7.368, 2.375, 15.801], [3.29, 7.826, 16.917], [5.881, 6.138, 18.349], [7.379, 4.042, 14.604], [7.593, 2.557, 18.956], [0.743, 6.232, 15.54], [1.206, 6.981, 17.565], [8.16, 6.63, 15.042], [1.572, 9.83, 14.099], [1.991, 5.208, 18.077], [7.723, 0.968, 14.54], [9.365, 5.738, 16.646], [9.87, 2.371, 14.361]]}, "structure_after_r2SCAN": {"cell_angstrom": [10.5, 10.5, 28.0], "elements": "O Si O Si O O Si Si O Si O Si O O O O Si O O O O Si Si O O O Si O O O O O Si O O O O Si O O O O Si O O Si Si Si O O O Si O O Si O O O O O O Si Si O O O O O Si Si Si Si O Hf O O Hf O O O Hf Hf O O O Hf O Hf O Hf O O Hf O O O O Hf O O O O O Hf Hf O O Hf Hf O O Hf Hf O Hf O O Hf O O O O O O O O Hf O Hf O Hf O O O O O O Hf O O O Hf Hf Hf O O Sc O Nd Nd Sc O O O", "tags": "0011100001111100010101111001100101010111011010111111001101100000000000111122222221121211112122221211111121212222222221211112222111221212111121111111111111", "positions_angstrom": [[10.264, 2.8, 5.478], [2.263, 7.018, 7.022], [4.224, 2.72, 15.482], [8.678, 1.118, 13.765], [4.191, 7.83, 10.606], [3.798, 2.827, 8.267], [10.419, 5.594, 7.517], [8.931, 3.667, 5.986], [3.517, 6.931, 6.019], [4.653, 8.457, 14.569], [5.223, 1.58, 10.089], [3.959, 2.595, 9.868], [7.627, 4.785, 12.136], [5.931, 9.661, 10.901], [2.628, 7.058, 8.602], [5.298, 7.05, 7.843], [6.586, 6.3, 8.435], [9.502, 5.399, 14.024], [7.691, 7.498, 8.5], [8.771, 6.48, 10.637], [1.378, 5.684, 6.839], [1.941, 2.536, 12.162], [5.321, 8.372, 11.625], [9.177, 2.621, 10.002], [10.43, 0.41, 10.736], [4.754, 1.205, 6.326], [3.985, 2.627, 6.662], [7.75, 0.555, 9.916], [1.875, 1.347, 13.218], [5.816, 10.239, 8.296], [1.142, 0.468, 6.108], [4.653, 8.885, 13.005], [9.658, 3.0, 8.548], [-0.17, 0.654, 16.325], [2.437, 2.69, 6.114], [2.638, 2.089, 10.704], [10.167, 6.987, 8.294], [7.29, 6.037, 11.215], [4.245, 4.076, 10.43], [9.62, 10.371, 13.746], [7.506, 3.908, 5.2], [1.589, 8.536, 10.616], [6.15, 0.281, 9.786], [3.308, 9.922, 7.418], [0.507, 3.303, 11.987], [5.055, 7.336, 6.256], [0.472, 9.56, 9.962], [9.048, 7.431, 9.359], [6.384, 5.716, 9.915], [8.539, 1.717, 12.205], [9.539, 8.833, 9.897], [3.574, 4.896, 11.652], [1.452, 8.335, 6.514], [1.031, 9.946, 8.514], [2.694, 7.361, 10.2], [5.322, 0.788, 16.832], [5.306, 8.948, 6.032], [4.648, 5.502, 12.636], [4.459, 6.87, 14.724], [5.923, 6.235, 5.39], [10.247, 4.506, 8.7], [1.723, 9.815, 7.093], [6.281, 4.722, 5.961], [6.855, 5.044, 7.451], [4.933, 3.802, 6.033], [8.547, 2.899, 7.369], [9.44, 5.187, 6.296], [0.447, 2.175, 7.963], [0.943, 2.064, 6.393], [4.836, 10.209, 6.99], [3.017, 3.182, 16.526], [8.988, 1.189, 10.726], [3.451, 9.253, 15.349], [8.18, 6.16, 18.404], [-0.706, 6.218, 22.597], [-0.711, 8.66, 22.659], [8.043, 2.272, 22.236], [1.04, 6.267, 20.639], [2.789, 6.217, 22.596], [1.041, 1.02, 20.655], [1.04, 7.513, 22.228], [4.341, 4.802, 14.601], [2.486, 5.976, 11.037], [8.04, 8.992, 20.846], [6.109, 8.703, 15.269], [4.542, 2.272, 22.236], [6.158, 10.335, 19.057], [4.69, 1.507, 18.647], [6.575, 7.327, 11.965], [8.009, 1.353, 18.549], [4.537, 6.271, 20.638], [2.683, 4.568, 15.774], [-0.707, 4.854, 21.121], [1.04, 3.738, 20.839], [6.291, 8.66, 22.661], [-0.709, 3.416, 22.655], [7.605, 8.049, 17.832], [8.04, 7.516, 22.229], [-0.719, 10.179, 18.969], [5.282, 5.364, 16.434], [-0.916, 4.881, 19.112], [2.652, 6.33, 18.164], [2.89, 0.306, 18.889], [-0.515, 2.782, 16.487], [2.791, 10.106, 21.137], [1.523, 7.258, 15.527], [8.043, 6.268, 20.642], [9.337, 3.915, 12.822], [6.292, 10.108, 21.139], [4.542, 3.742, 20.842], [6.292, 0.974, 22.614], [1.041, 2.27, 22.237], [-0.709, 10.106, 21.138], [8.044, 3.738, 20.837], [6.294, 4.854, 21.118], [-0.706, 0.973, 22.613], [2.789, 8.658, 22.657], [-1.087, 9.052, 17.113], [2.792, 0.972, 22.612], [3.722, 3.31, 18.022], [1.744, 2.163, 16.766], [0.272, 4.589, 16.751], [7.968, 2.6, 16.756], [4.542, 8.996, 20.849], [6.294, 3.417, 22.652], [4.541, 1.024, 20.655], [4.54, 7.514, 22.228], [7.888, 10.436, 17.065], [6.149, 9.381, 17.242], [1.202, 9.378, 17.245], [2.79, 4.854, 21.12], [1.04, 8.993, 20.846], [6.388, 5.381, 18.979], [8.042, 1.019, 20.656], [4.604, 7.917, 17.604], [6.289, 6.22, 22.592], [9.185, 8.005, 15.445], [0.98, 0.708, 18.316], [-0.554, 2.194, 18.407], [2.904, 3.787, 12.69], [2.79, 3.415, 22.653], [6.308, 2.325, 15.621], [2.649, 8.038, 16.884], [4.68, 5.927, 18.13], [6.247, 4.017, 14.534], [6.389, 2.45, 18.874], [-0.226, 6.294, 15.66], [-0.42, 7.143, 17.87], [7.174, 6.389, 14.848], [1.213, 10.284, 14.666], [0.753, 5.66, 18.442], [7.184, 1.094, 14.363], [8.226, 5.556, 16.539], [9.375, 2.547, 14.38]]}, "notes_on_the_results": {"known_limit": "Where our DFT code holds a lanthanide's 4f shell in the core, it uses pslibrary's PAW files with an added f projector. That projector was set by agreement with VASP, so a repeat in VASP isn't wholly independent. "}, "run_times": ["melt and quench of 2 cells with the learned potential PET-MAD, 64 runs (154 atoms): 2,997 to 4,966 s each on 4 vCPUs (AMD EPYC, Intel Xeon).", "r²SCAN relaxation in our DFT code, 128 runs (154 atoms): 98 to 805 s each on 16 vCPUs (AMD EPYC, Intel Xeon).", "HSE06 single point in our DFT code, 4 runs (154 atoms): 372 to 585 s each on 16 vCPUs (AMD EPYC)."]}